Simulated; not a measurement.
{"formula": "Au2PdSn", "space_group": "I-4m2", "property": "relaxed structure and formation energy", "method": {"name": "r²SCAN", "program": "dft", "known_error": "On alloys and other crystals with few anions or none in our tests, it missed measured formation enthalpies by 0.05 eV per atom and volumes by 1.5% on average. Its competing phases and elements may have used any of our builds. Put on one zero, their energies agreed within 0.13 meV per atom in nine of ten, but about one magnetic run in fifty ended in another state."}, "notes": ["The values with spin–orbit coupling rest on a further run, with no atom moved. All the others leave it out.", "The hull is built from a list of measured and predicted phases of these elements, in the same method. Most of those were relaxed by a learned potential and then loosely by DFT, which in a few left the potential's cell as it was.", "In our tests the cohesive energies of 22 transition metals missed by 0.4 eV per atom on average, and a compound carries its elements' errors in proportion.", "The states at the Fermi level are averaged over about 0.1 eV.", "A label such as Au1 counts that element's sites, in the structure's order.", "The formation energy is relative to fcc Au, fcc Pd (ferromagnetic in r²SCAN, unlike the real metal; the moments lower that metal by about 10 meV per Pd atom) and grey Sn.", "Our list of phases has no other structure of this formula, so none was compared.", "r²SCAN puts grey tin, the reference for Sn, about 0.1 eV per atom too far below white tin, the metal (against the real difference in Mehl et al., arXiv:2010.07168). So a metal's formation energy can be about 0.1 eV too high for each Sn atom, as our fit to measured intermetallics also finds, with a wide scatter. That changes its energy above the hull only where elemental Sn is a competing phase."], "caution": "Some of these results are doubtful; see the notes after them.", "values": {"formation_energy_eV_per_atom": -0.166, "energy_above_hull_meV_per_atom": 85, "cohesive_energy_eV_per_atom": 3.72, "band_gap_eV": 0.0, "states_at_fermi_level_per_eV_per_atom": 0.4, "unenhanced_sommerfeld_coefficient_mJ_per_K2_per_mol_of_atoms": 0.93, "density_g_per_cm3": 14.41, "volume_Å3_per_atom": 17.84, "magnetic_order": "none", "formation_energy_with_spin_orbit_eV_per_atom": -0.164, "band_gap_with_spin_orbit_eV": 0.0, "states_at_fermi_level_with_spin_orbit_per_eV_per_atom": 0.41, "dimensions_of_bonding": 3, "is_polar": false, "nearest_neighbours_Å": {"Au–Pd": 2.91, "Au–Sn": 2.91}, "neighbours": {"Au1": "4 Pd at 2.91 Å, 4 Au at 2.94 Å and 4 Sn at 2.94 Å [cuboctahedron]", "Au2": "4 Sn at 2.91 Å, 4 Au at 2.94 Å and 4 Pd at 2.94 Å [cuboctahedron]", "Pd": "8 Au (4 at 2.91 and 4 at 2.94 Å) and 4 Sn at 2.94 Å [cuboctahedron]", "Sn": "8 Au (4 at 2.91 and 4 at 2.94 Å) and 4 Pd at 2.94 Å [cuboctahedron]"}, "lowest_mixture_of_other_formulas": [{"formula": "PdSn", "space_group": "Pnma", "share_of_atoms": 0.5, "formation_energy_eV_per_atom": -0.503, "structure_is_from": "the Materials Project"}, {"formula": "Au", "share_of_atoms": 0.5}], "energy_above_that_mixture_meV_per_atom": 85}, "structure": {"cell": {"a": 4.119, "c": 8.41}, "sites": [["Au", "2a", 0, 0, 0], ["Au", "2c", 0, 0.5, 0.25], ["Pd", "2b", 0, 0, 0.5], ["Sn", "2d", 0, 0.5, 0.75]], "relaxed_in": "r²SCAN", "before_relaxation": {"source": "a calculated one from the Alexandria database", "space_group": "I-4m2", "cell": {"a": 4.431, "c": 7.531}, "sites": [["Au", "2a", 0, 0, 0], ["Au", "2c", 0, 0.5, 0.25], ["Pd", "2b", 0, 0, 0.5], ["Sn", "2d", 0, 0.5, 0.75]]}}, "notes_on_the_results": {"notes": ["DFT reaches this structure both by itself and after a learned potential has taken the relaxation's first steps. No distortion of lower symmetry was looked for, except any that an order of spins or orbitals brings, so the crystal may be unstable against one.", "The crystal's relaxation moved far from the starting structure.", "No lower state came from starting with parallel or opposed spins."]}, "run_times": {"relaxation_and_ground_state": ["The learned potential PET-MAD, first guess at the structure, which DFT may not use (4 atoms): 11 s on 4 vCPUs (AMD EPYC).", "r²SCAN single point, 9 runs: from 5 s (4 atoms, 128 k-points, spin-polarised) to 20 s (8 atoms, 216 k-points, spin-polarised, light settings) on 4 vCPUs (AMD EPYC), summing to 83 s.", "r²SCAN single point (8 atoms, 300 k-points, spin-polarised, light settings): 12 s on 16 vCPUs (AMD EPYC).", "r²SCAN relaxation, 3 runs (4 atoms): from 7 s (200 k-points, 2 steps) to 21 s (600 k-points, 8 steps) on 4 vCPUs (AMD EPYC), summing to 38 s.", "r²SCAN relaxation (4 atoms, 3,200 k-points, 6 steps): 16 s on 16 vCPUs (AMD EPYC).", "r²SCAN single point with band energies (4 atoms, 600 k-points, bands at 278 k-points): 17 s on 4 vCPUs (AMD EPYC).", "r²SCAN single point with density of states (4 atoms, 2,025 k-points): 14 s on 4 vCPUs (AMD EPYC).", "r²SCAN+SOC single point with density of states (4 atoms, 2,025 k-points): 25 s on 16 vCPUs (AMD EPYC).", "Together these used 25 vCPU-minutes."]}}